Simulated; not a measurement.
{"formula": "Ti2GaN", "space_group": "P6_3/mmc", "property": "relaxed structure and ground state", "method": {"name": "revPBE", "program": "dft", "in_general": "The crystal is relaxed with density functional theory in a plane-wave PAW code, using revPBE, a GGA functional, with spin. DFT starts from a learned potential's guess (PET-MAD or PET-OMat) where that lies near the starting structure, and from the starting structure too where the guess goes far. A few collinear magnetic orders are tried wherever a moment survives, and the relaxation keeps the starting symmetry unless such an order lowers it. All this is at 0 K, for perfectly ordered crystals, without zero-point energy, spin–orbit coupling, a Hubbard U or long-range dispersion forces."}, "values": {"volume_Å3_per_atom": 13.32, "density_g_per_cm3": 5.59, "formation_energy_eV_per_atom": -1.118, "band_gap_eV": 0.0, "magnetic_order": "none"}, "structure": {"cell": {"a": 3.027, "c": 13.424}, "sites": [["Ti", "4f", "1/3", "2/3", 0.5862], ["Ga", "2c", "1/3", "2/3", 0.25], ["N", "2a", 0, 0, 0]], "relaxed_in": "revPBE", "starting_structure": "a calculated one from the Materials Project", "before_relaxation": {"space_group": "P6_3/mmc", "cell": {"a": 3.001, "c": 13.27}, "sites": [["Ti", "4f", "1/3", "2/3", 0.5872], ["Ga", "2c", "1/3", "2/3", 0.25], ["N", "2a", 0, 0, 0]]}}, "notes_on_the_results": {"notes": ["Relaxed Ti₂GaN: space group P6_3/mmc, 8 atoms in the primitive cell, 13.32 Å³ per atom, 5.59 g/cm³", "Neighbours: Ti has 3 N at 2.10 Å, 3 Ga at 2.81 Å and 9 Ti (3 at 2.90 and 6 at 3.03 Å). Ga has 6 Ti at 2.81 Å and 6 Ga at 3.03 Å [anticuboctahedron]. N has 6 Ti at 2.10 Å [NTi₆ octahedron].", "Formation energy: −1.118 eV per atom, from hcp Ti (space group P6_3/mmc), α-Ga (space group Cmce) and N₂ molecules.", "Magnetism: no moments. No lower state came from starting with parallel spins.", "Band gap (revPBE): none, so it is a metal. The density of states at the Fermi level, averaged over about 0.1 eV, is 0.44 per eV per atom."]}, "run_times": {"this_calculation": ["revPBE single point, 5 runs (8 atoms): from 3 s (432 k-points, light settings) to 6 s (1,024 k-points) on 4 vCPUs (AMD EPYC), summing to 26 s.", "revPBE relaxation, 2 runs (8 atoms): 9 s (1,024 k-points, 4 steps) and 11 s (432 k-points, 7 steps) on 4 vCPUs (AMD EPYC).", "revPBE single point with band energies (8 atoms, 507 k-points, bands at 174 k-points): 8 s on 4 vCPUs (AMD EPYC).", "Together these used 3.6 vCPU-minutes."]}}